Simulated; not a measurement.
{"formula": "PtAuAl2", "space_group": "P4mm", "property": "Mössbauer parameters", "of": {"nucleus": "197Au"}, "method": {"name": "r²SCAN", "program": "dft", "known_error": "Those of linear gold(I) were 11 to 38% too small, and those of square-planar gold(III) up to 1.9 mm/s off, most of all where the measured one is near zero."}, "notes": ["Spin–orbit coupling is left out, which can move the gradients at and beside Pt and Au. In our tests it moved some heavy elements' by next to nothing, and Bi's in Bi₂Se₃ by over half.", "The line was fitted to shifts from −1.47 to +2.45 mm/s, so one outside that range may be further off."], "values": {"sites": {"Au": {"isomer_shift_mm_per_s": null, "quadrupole_splitting_mm_per_s": -1.89, "Vzz_1e21_V_per_m2": -17.8, "asymmetry": 0, "Vzz_axis": "along c (towards a neighbouring Al)"}}}, "structure": {"cell": {"a": 3.454, "c": 5.283}, "sites": [["Pt", "1a", 0, 0, 0], ["Au", "1b", 0.5, 0.5, 0.3413], ["Al", "1a", 0, 0, 0.5229], ["Al", "1b", 0.5, 0.5, 0.8362]], "relaxed_in": "r²SCAN", "starting_structure": "a calculated one from the Alexandria database"}, "ground_state": {"method": "r²SCAN", "program": "dft", "energy_above_hull_meV_per_atom": 87, "magnetic_order": "none"}, "notes_on_the_results": {"notes": ["The parameters are for atoms at rest. Velocities are for the γ ray of 77.3 keV. The splitting has the sign of eQVzz, for the ground level's tabulated quadrupole moment Q of +547 mb (Stone, IAEA, INDC(NDS)-0833, 2021).", "At Au the isomer shift comes out as +4.16 mm/s.", "By Löwdin's projections in the DFT code, Au's d orbitals hold 9.57 electrons, and dxy + dx²−y² − (dxz + dyz)/2 − dz² is +0.03, with z along the axis of Vzz. These counts move charge from anions to cations, so they compare only between sites with like neighbours, and to about 0.03 electron. A positive imbalance makes Vzz more positive, but uneven p orbitals, which aren't counted, often outweigh it.", "The isomer shift is against a source in Pt, from the density at the nucleus by a straight line that is fitted to the measured shifts of 12 sites. It misses those by nearly a fifth of their range, so the shift isn't given as a value."]}, "run_times": {"this_property": ["r²SCAN single point with electric field gradients (4 atoms, 15,360 k-points): 73 s on 4 vCPUs (Intel Xeon).", "r²SCAN single point with electric field gradients on a coarser k-mesh as a check (4 atoms, 6,358 k-points): 26 s on 4 vCPUs (Intel Xeon).", "r²SCAN single point (4 atoms, 3,388 k-points): 33 s on 4 vCPUs (Intel Xeon).", "Together these used 8.8 vCPU-minutes."]}}